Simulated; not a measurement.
{"formula": "Rb3GdF6", "space_group": "C2", "property": "magnetic ordering temperature, exchange couplings and magnons", "method": {"name": "r²SCAN fit to collinear orders' energies, with a classical Monte Carlo", "program": "The DFT code and UppASD 6.0.2", "known_error": "Our tests had too few crystals with such spins to give its error."}, "notes": ["These values belong to the calculated collinear order, which may well not be the real one, and another order would have others.", "The couplings are from the energies of collinear orders, with the relaxed crystal held. 14 runs were made, in cells of up to 40 atoms. The k-meshes have 12 to 24 points.", "The remaining notes are on the crystal's structure and ground state.", "The gap of a halide in r²SCAN is typically 25 to 35% too narrow, by our tests.", "r²SCAN can choose the wrong magnetic order, or give one to a crystal that really has none."], "caution": "The crystal's structure or ground state is in some doubt; see the notes after the results.", "values": {"curie_temperature_K": null}, "structure": {"cell": {"a": 11.445, "b": 6.678, "c": 6.781, "beta": 124.28}, "sites": [["Rb", "2a", 0, 0, 0], ["Rb", "4c", 0.2465, 0.9857, 0.7262], ["Gd", "2b", 0, 0.5034, 0.5], ["F", "4c", 0.0681, 0.2651, 0.3577], ["F", "4c", 0.0712, 0.7259, 0.3454], ["F", "4c", 0.2149, 0.5374, 0.8331]], "relaxed_in": "r²SCAN", "starting_structure": "a calculated one from the Alexandria database"}, "ground_state": {"method": "r²SCAN", "program": "dft", "energy_above_hull_meV_per_atom": 30, "magnetic_order": "ferromagnetic", "kind_of_order_is_decided_in_this_method": false}, "notes_on_the_results": {"notes": ["They are fitted to E = −Σ J e·e over pairs of unit vectors, so a positive J favours parallel spins. There are 4 couplings, out to 6.8 Å, which take in those of longer bonds. The fit misses the energies by 0.00 meV per spin, where those energies span 0.00 meV per spin. The spins are Gd 7.0 μB, by the orders' net moments.", "No coupling reaches 0.01 meV, so its spins are as good as free, and there are no values.", "The remaining notes are on the crystal's structure and ground state.", "Another structure of this formula, one built by analogy in space group P2_1/c, lies 8 meV per atom below the crystal.", "The magnetic order is undecided, since the lowest states are too close to rank with confidence.", "The gap depends on the order: in r²SCAN and on the same k-points, another state, with opposed spins and no net moment, has a gap that is 0.05 eV wider."]}, "run_times": {"this_property": ["r²SCAN single point, 8 runs (spin-polarised): from 14 s (20 atoms, 24 k-points) to 29 s (40 atoms, 12 k-points) on 16 vCPUs, summing to 2.5 min.", "r²SCAN single point, 6 runs (20 atoms, 24 k-points, spin-polarised): 26 to 36 s each on 4 vCPUs (Intel Xeon), summing to 3.1 min.", "Together these used 53 vCPU-minutes."]}}